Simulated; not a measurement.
{"series": "Core levels after adsorption of NF3 on hydroxylated crystalline oxides", "what_changes": "the oxide", "about": "These values are gathered from the members' own records, and the series may have further members that aren't given here. A pair of members is compared in the methods that have both. The methods disagree on it if two put it in opposite orders, each by more than any stated margin, and it's otherwise too close to tell if one is within that margin. Signs are counted likewise. A percentage is null where the mean size is within the margin. Agreement between methods doesn't show that they're right.", "quantities": [{"quantity": "N 1s binding energy from the clean face's vacuum level, in eV", "methods_and_checks": ["Plane-wave PAW DFT in VASP 6.6.1, as the difference of total energies with and without a core hole, corrected on a surface for the hole's periodic images. Each functional takes the same structure, which r²SCAN+rVV10 in our DFT code relaxed, mostly from a learned potential's proposal. Each element's binding energies are tied to one measured line, so the functionals' agreement on their size shows little, and it's their changes between members that test them. The runs have a frozen core, and on our test molecules r²SCAN's 2p shifts of Al, Si, P and S were on average 6 to 7% larger than all-electron PySCF's, by up to 0.6 eV, and some metals' were off by as large a share or more. A small shift whose initial- and final-state parts nearly cancel can be off by a larger one. A member with unlike atoms of an element gives the sort that its note names. Unless the quantity names an element, that atom can be of another element from one member to the next, as the one that binds comes first. Outside metals each face has its own zero, its vacuum level, so a change of binding energy between faces includes that of their potentials, and spectra wouldn't show it as it stands. Members can differ in their site and coverage, and their own records have the known errors."], "members": [{"member": "hydroxylated monoclinic ZrO₂(-111), with 4.5 bridging OH per nm²", "note": "1s of N in NF3, bonded to 3 F, and to Zr of the surface; its own record has a doubt; its sort is unchecked against measurements. Its energy was slow to settle, probably as electrons drifted into a level that the hole pulls down, so every functional's value may include some or all of that transfer.", "r²SCAN": 412.17, "HSE06": 412.96, "PBEsol": 411.89}, {"member": "hydroxylated monoclinic HfO₂(-111), with 2.3 terminal OH and 2.3 bridging OH per nm²", "note": "1s of N in NF3, bonded to 3 F, and to Hf of the surface; its own record has a doubt; its sort is unchecked against measurements. Its energy was slow to settle, probably as electrons drifted into a level that the hole pulls down, so every functional's value may include some or all of that transfer.", "r²SCAN": 412.49, "HSE06": 413.22, "PBEsol": 412.24}], "agreement": {"margin": 0.1, "all methods": {"on_each_member's_sign": {"agree": 2, "disagree": 0}, "on_each_pair's_order": {"agree": 1, "disagree": 0}}, "HSE06 against r²SCAN": {"on_each_member's_sign": {"agree": 2, "disagree": 0}, "on_each_pair's_order": {"agree": 1, "disagree": 0}, "mean_difference": 0.76, "mean_absolute_difference_as_percent_of_the_mean_size": 0.2, "mean_absolute_difference_in_changes_between_members_as_percent_of_their_mean_size": 18.7}, "PBEsol against r²SCAN": {"on_each_member's_sign": {"agree": 2, "disagree": 0}, "on_each_pair's_order": {"agree": 1, "disagree": 0}, "mean_difference": -0.265, "mean_absolute_difference_as_percent_of_the_mean_size": 0.1, "mean_absolute_difference_in_changes_between_members_as_percent_of_their_mean_size": 9.4}}}, {"quantity": "shift from free NF3's N bonded to 3 F, in eV", "methods_and_checks": ["Plane-wave PAW DFT in VASP 6.6.1, as the difference of total energies with and without a core hole, corrected on a surface for the hole's periodic images. Each functional takes the same structure, which r²SCAN+rVV10 in our DFT code relaxed, mostly from a learned potential's proposal. Each element's binding energies are tied to one measured line, so the functionals' agreement on their size shows little, and it's their changes between members that test them. The runs have a frozen core, and on our test molecules r²SCAN's 2p shifts of Al, Si, P and S were on average 6 to 7% larger than all-electron PySCF's, by up to 0.6 eV, and some metals' were off by as large a share or more. A small shift whose initial- and final-state parts nearly cancel can be off by a larger one. A member with unlike atoms of an element gives the sort that its note names. Unless the quantity names an element, that atom can be of another element from one member to the next, as the one that binds comes first. Outside metals each face has its own zero, its vacuum level, so a change of binding energy between faces includes that of their potentials, and spectra wouldn't show it as it stands. Members can differ in their site and coverage, and their own records have the known errors."], "members": [{"member": "hydroxylated monoclinic ZrO₂(-111), with 4.5 bridging OH per nm²", "note": "1s of N in NF3, bonded to 3 F, and to Zr of the surface; counted from free NF3's N bonded to 3 F; its own record has a doubt; its sort is unchecked against measurements. Its energy was slow to settle, probably as electrons drifted into a level that the hole pulls down, so every functional's value may include some or all of that transfer.", "r²SCAN": -2.03, "HSE06": -1.56, "PBEsol": -2.24}, {"member": "hydroxylated monoclinic HfO₂(-111), with 2.3 terminal OH and 2.3 bridging OH per nm²", "note": "1s of N in NF3, bonded to 3 F, and to Hf of the surface; counted from free NF3's N bonded to 3 F; its own record has a doubt; its sort is unchecked against measurements. Its energy was slow to settle, probably as electrons drifted into a level that the hole pulls down, so every functional's value may include some or all of that transfer.", "r²SCAN": -1.71, "HSE06": -1.3, "PBEsol": -1.89}], "agreement": {"margin": 0.1, "all methods": {"on_each_member's_sign": {"agree": 2, "disagree": 0}, "on_each_pair's_order": {"agree": 1, "disagree": 0}}, "HSE06 against r²SCAN": {"on_each_member's_sign": {"agree": 2, "disagree": 0}, "on_each_pair's_order": {"agree": 1, "disagree": 0}, "mean_difference": 0.44, "mean_absolute_difference_as_percent_of_the_mean_size": 23.5, "mean_absolute_difference_in_changes_between_members_as_percent_of_their_mean_size": 18.7}, "PBEsol against r²SCAN": {"on_each_member's_sign": {"agree": 2, "disagree": 0}, "on_each_pair's_order": {"agree": 1, "disagree": 0}, "mean_difference": -0.195, "mean_absolute_difference_as_percent_of_the_mean_size": 10.4, "mean_absolute_difference_in_changes_between_members_as_percent_of_their_mean_size": 9.4}}}, {"quantity": "F 1s binding energy from the clean face's vacuum level, in eV", "methods_and_checks": ["Plane-wave PAW DFT in VASP 6.6.1, as the difference of total energies with and without a core hole, corrected on a surface for the hole's periodic images. Each functional takes the same structure, which r²SCAN+rVV10 in our DFT code relaxed, mostly from a learned potential's proposal. Each element's binding energies are tied to one measured line, so the functionals' agreement on their size shows little, and it's their changes between members that test them. The runs have a frozen core, and on our test molecules r²SCAN's 2p shifts of Al, Si, P and S were on average 6 to 7% larger than all-electron PySCF's, by up to 0.6 eV, and some metals' were off by as large a share or more. A small shift whose initial- and final-state parts nearly cancel can be off by a larger one. A member with unlike atoms of an element gives the sort that its note names. Unless the quantity names an element, that atom can be of another element from one member to the next, as the one that binds comes first. Outside metals each face has its own zero, its vacuum level, so a change of binding energy between faces includes that of their potentials, and spectra wouldn't show it as it stands. Members can differ in their site and coverage, and their own records have the known errors."], "members": [{"member": "hydroxylated monoclinic ZrO₂(-111), with 4.5 bridging OH per nm²", "note": "1s of F in NF3, bonded to N; its own record has a doubt; its sort is unchecked against measurements. Its energy was slow to settle, probably as electrons drifted into a level that the hole pulls down, so every functional's value may include some or all of that transfer.", "r²SCAN": 693.26, "HSE06": 693.56, "PBEsol": 693.22}, {"member": "hydroxylated monoclinic HfO₂(-111), with 2.3 terminal OH and 2.3 bridging OH per nm²", "note": "1s of F in NF3, bonded to N; its own record has a doubt; its sort is unchecked against measurements. Its energy was slow to settle, probably as electrons drifted into a level that the hole pulls down, so every functional's value may include some or all of that transfer.", "r²SCAN": 693.54, "HSE06": 693.79, "PBEsol": 693.49}], "agreement": {"margin": 0.1, "all methods": {"on_each_member's_sign": {"agree": 2, "disagree": 0}, "on_each_pair's_order": {"agree": 1, "disagree": 0}}, "HSE06 against r²SCAN": {"on_each_member's_sign": {"agree": 2, "disagree": 0}, "on_each_pair's_order": {"agree": 1, "disagree": 0}, "mean_difference": 0.275, "mean_absolute_difference_as_percent_of_the_mean_size": 0.0, "mean_absolute_difference_in_changes_between_members_as_percent_of_their_mean_size": 17.9}, "PBEsol against r²SCAN": {"on_each_member's_sign": {"agree": 2, "disagree": 0}, "on_each_pair's_order": {"agree": 1, "disagree": 0}, "mean_difference": -0.045, "mean_absolute_difference_as_percent_of_the_mean_size": 0.0, "mean_absolute_difference_in_changes_between_members_as_percent_of_their_mean_size": 3.6}}}, {"quantity": "shift from free NF3's F bonded to N, in eV", "methods_and_checks": ["Plane-wave PAW DFT in VASP 6.6.1, as the difference of total energies with and without a core hole, corrected on a surface for the hole's periodic images. Each functional takes the same structure, which r²SCAN+rVV10 in our DFT code relaxed, mostly from a learned potential's proposal. Each element's binding energies are tied to one measured line, so the functionals' agreement on their size shows little, and it's their changes between members that test them. The runs have a frozen core, and on our test molecules r²SCAN's 2p shifts of Al, Si, P and S were on average 6 to 7% larger than all-electron PySCF's, by up to 0.6 eV, and some metals' were off by as large a share or more. A small shift whose initial- and final-state parts nearly cancel can be off by a larger one. A member with unlike atoms of an element gives the sort that its note names. Unless the quantity names an element, that atom can be of another element from one member to the next, as the one that binds comes first. Outside metals each face has its own zero, its vacuum level, so a change of binding energy between faces includes that of their potentials, and spectra wouldn't show it as it stands. Members can differ in their site and coverage, and their own records have the known errors."], "members": [{"member": "hydroxylated monoclinic ZrO₂(-111), with 4.5 bridging OH per nm²", "note": "1s of F in NF3, bonded to N; counted from free NF3's F bonded to N; its own record has a doubt; its sort is unchecked against measurements. Its energy was slow to settle, probably as electrons drifted into a level that the hole pulls down, so every functional's value may include some or all of that transfer.", "r²SCAN": -1.54, "HSE06": -1.29, "PBEsol": -1.55}, {"member": "hydroxylated monoclinic HfO₂(-111), with 2.3 terminal OH and 2.3 bridging OH per nm²", "note": "1s of F in NF3, bonded to N; counted from free NF3's F bonded to N; its own record has a doubt; its sort is unchecked against measurements. Its energy was slow to settle, probably as electrons drifted into a level that the hole pulls down, so every functional's value may include some or all of that transfer.", "r²SCAN": -1.26, "HSE06": -1.06, "PBEsol": -1.28}], "agreement": {"margin": 0.1, "all methods": {"on_each_member's_sign": {"agree": 2, "disagree": 0}, "on_each_pair's_order": {"agree": 1, "disagree": 0}}, "HSE06 against r²SCAN": {"on_each_member's_sign": {"agree": 2, "disagree": 0}, "on_each_pair's_order": {"agree": 1, "disagree": 0}, "mean_difference": 0.225, "mean_absolute_difference_as_percent_of_the_mean_size": 16.1, "mean_absolute_difference_in_changes_between_members_as_percent_of_their_mean_size": 17.9}, "PBEsol against r²SCAN": {"on_each_member's_sign": {"agree": 2, "disagree": 0}, "on_each_pair's_order": {"agree": 1, "disagree": 0}, "mean_difference": -0.015, "mean_absolute_difference_as_percent_of_the_mean_size": 1.1, "mean_absolute_difference_in_changes_between_members_as_percent_of_their_mean_size": 3.6}}}, {"quantity": "shift from the substrate's own line, of a surface atom that the species has changed, in eV", "methods_and_checks": ["Plane-wave PAW DFT in VASP 6.6.1, as the difference of total energies with and without a core hole, corrected on a surface for the hole's periodic images. Each functional takes the same structure, which r²SCAN+rVV10 in our DFT code relaxed, mostly from a learned potential's proposal. Each element's binding energies are tied to one measured line, so the functionals' agreement on their size shows little, and it's their changes between members that test them. The runs have a frozen core, and on our test molecules r²SCAN's 2p shifts of Al, Si, P and S were on average 6 to 7% larger than all-electron PySCF's, by up to 0.6 eV, and some metals' were off by as large a share or more. A small shift whose initial- and final-state parts nearly cancel can be off by a larger one. A member with unlike atoms of an element gives the sort that its note names. Unless the quantity names an element, that atom can be of another element from one member to the next, as the one that binds comes first. Outside metals each face has its own zero, its vacuum level, so a change of binding energy between faces includes that of their potentials, and spectra wouldn't show it as it stands. Members can differ in their site and coverage, and their own records have the known errors."], "members": [{"member": "hydroxylated monoclinic ZrO₂(-111), with 4.5 bridging OH per nm²", "note": "3d5/2 of surface Zr bonded to 6 O, and to N of the species; its sort is unchecked against measurements", "r²SCAN": -0.23, "HSE06": -0.24, "PBEsol": -0.21}, {"member": "hydroxylated monoclinic HfO₂(-111), with 2.3 terminal OH and 2.3 bridging OH per nm²", "note": "4f7/2 of surface Hf bonded to 6 O, and to N of the species; its sort is unchecked against measurements", "r²SCAN": 0.19, "HSE06": 0.21, "PBEsol": 0.18}], "agreement": {"margin": 0.1, "all methods": {"on_each_member's_sign": {"agree": 2, "disagree": 0}, "on_each_pair's_order": {"agree": 1, "disagree": 0}}, "HSE06 against r²SCAN": {"on_each_member's_sign": {"agree": 2, "disagree": 0}, "on_each_pair's_order": {"agree": 1, "disagree": 0}, "mean_difference": 0.005, "mean_absolute_difference_as_percent_of_the_mean_size": 7.1, "mean_absolute_difference_in_changes_between_members_as_percent_of_their_mean_size": 7.1}, "PBEsol against r²SCAN": {"on_each_member's_sign": {"agree": 2, "disagree": 0}, "on_each_pair's_order": {"agree": 1, "disagree": 0}, "mean_difference": 0.005, "mean_absolute_difference_as_percent_of_the_mean_size": 7.1, "mean_absolute_difference_in_changes_between_members_as_percent_of_their_mean_size": 7.1}}}]}